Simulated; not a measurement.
{"molecule": "Ru(allyl)I(CO)3", "what": "How (allyl)tricarbonyliodoruthenium ionises, takes up an electron and breaks into ions, in the gas", "formula": "C6H5IO3Ru", "ligands": {"allyl": "allyl", "CO": "carbonyl"}, "about": "Each species is calculated as one molecule in vacuum, in its lowest form found. Molecules are chosen to fill series, and some have never been made.", "series": ["The ions of Ru(allyl)(CO)3X, in the gas", "The ions of Ru(allyl)I(CO)ₙ, in the gas", "Ions by the loss of allyl from Ru(allyl)(CO)3X, in the gas", "Ions by the loss of allyl from Ru(allyl)I(CO)ₙ, in the gas", "Ions by the loss of X from Ru(allyl)(CO)3X, in the gas", "Ions by the loss of I from Ru(allyl)I(CO)ₙ, in the gas", "Ions by the loss of CO from Ru(allyl)(CO)3X, in the gas", "Ions by the loss of CO from Ru(allyl)I(CO)ₙ, in the gas"], "method": {"program": "PySCF 2.15.1, with density fitting. Our own code converges most of its orbitals, by direct minimisation, moves the atoms, and does some of its sums in a faster order.", "structures": "Relaxed in ωB97X-D3(BJ) and def2-TZVP (def2-SVP on C and H past 12 atoms), with core potentials beyond Kr, and with diffuse s and p functions for an anion. Differences of its forces gave the harmonic vibrations. Hirshfeld's charges and spins rest on spherical, spin-restricted Hartree–Fock atoms in their ground configurations, with fractional fillings.", "search": "A neutral's shapes, conformers and spins were searched with the learned potential OrbMol-v2, and then with DFT. Each ion was relaxed in its likely spins, first in def2-SVP, from the neutral's structure, from forms that the potential proposed and, with up to 8 atoms, from stretched and bent ones. It's the lowest form that any start reached, even if its bonds changed. Other isomers weren't searched for, and may lie lower. For Ru(allyl)I(CO)3⁻, a low form with other bonds that the search had passed over was then tried in ωB97M-V. Whatever its spin, such a further form is given only if, with the shared terms, it's over 0.05 eV below the first in ωB97M-V, and below it in another functional too.", "energies": "Differences of single points on those structures, with all electrons and scalar relativity (X2C), in x2c-TZVPPall with diffuse s, p and d functions (on H, x2c-TZVPall with a diffuse s). Each electronic state is the lowest found in ωB97X-D3(BJ), and the other methods start from it. Open shells are unrestricted, and so is a singlet where that was found to lower it. The main method is ωB97M-V, whose VV10 term is added after convergence, and B2GP-PLYP is a double hybrid. Each species has the spin that is lowest in ωB97M-V, unless all three other functionals put another lower. PBE0, and r²SCAN more so, tend to spread a hole or an extra electron too widely, which makes such ions too stable. An anion counts only if it holds its electron, in ωB97M-V and at its own structure, since the energy of one that doesn't depends on the basis.", "shared_terms": "Every method's value includes the same spin–orbit shift, from two-component X2C with Boettger's screening, in a split-valence basis, with 30% exact and 70% non-collinear Slater exchange, whose spin part is scaled where a transition metal's spin would otherwise change. In tests that scaling itself lowered a state by up to 0.14 eV (2% of an ionisation energy), and which states had it isn't recorded. The shift can also miss much of a degenerate level's lowering, which matters most in small radicals of heavy metals. Adiabatic values and thresholds are for 0 K, with the same unscaled zero-point energies. Vertical ones have none. An affinity is positive where the anion lies below the neutral.", "neutrals_whose_search_was_refined_in_PBE0-D3(BJ)_in_dft": ["allyl", "CO"]}, "checks_against_measurements": ["On 24 measured vertical ionisation energies of transition metals' compounds (d⁰ and d¹⁰ halides and oxides, metallocenes and two carbonyls), ωB97M-V is off by a mean of 0.22 eV (2.3%), which passes the limit of 5% that was set beforehand, as do its trends. It had no case like this one, so this counts as unchecked.", "On 23 measured adiabatic ionisation energies of transition metals' compounds (small oxides, carbonyls, Cp compounds and three monofluorides), ωB97M-V is off by a mean of 0.22 eV (2.9%), which passes the limit of 5% that was set beforehand, as do its trends. It had no case like this one, so this counts as unchecked.", "On 36 measured adiabatic electron affinities of transition metals' compounds (mostly oxides and carbonyls, with only two halides), ωB97M-V is off by a mean of 0.20 eV (9.8%), which passes the limit of 12% that was set beforehand, as do its trends. It had no case like this one, so this counts as unchecked.", "On 14 measured vertical detachment energies (two thirds of them of metal halides' closed-shell anions), ωB97M-V is off by a mean of 0.13 eV (2.7%), but that is too few to judge. It gave no value for 1 more. Its mean signed error is -2.0%, and its largest is 0.22 eV. Its differences between related molecules are 17% off, and 5 of the 5 that are clearly not zero have the right sign. The other methods' mean errors are PBE0-D3(BJ) 11.1% on 14, r²SCAN-D4 15.0% on 14, B2GP-PLYP-D3(BJ) 5.4% on 14, CCSD(T) 1.2% on 14.", "On 16 measured thresholds of dissociative ionisation (of halomethanes, three hydrides and three carbonyls), ωB97M-V is off by a mean of 0.25 eV (2.1%), which passes the limit of 3% that was set beforehand, as do its trends. It had no case like this one, so this counts as unchecked.", "Vertical affinities and the other thresholds have no check of their own."], "check_of_the_search": "120 of these molecules, of up to 25 atoms, were drawn at random and calculated again from other starts, with twice the search. Of 63 main-group ones, 59 kept their ionisation energies and adiabatic affinity within 0.05 eV (about 0.5% of an ionisation energy), and in 1 a value changed by over 0.2 eV or only one search found the ion. Of 57 with a transition metal, 54 kept their ionisation energies and adiabatic affinity within 0.05 eV (about 0.5% of an ionisation energy), and in none a value changed by over 0.2 eV or only one search found the ion.", "check_in_a_second_code": "Psi4 1.11 repeated ωB97M-V's single points for 56 small molecules drawn at random, from its own first guess and with no search for the electronic state. Of 99 adiabatic ionisation energies and affinities, 88 agree within 0.02 eV (about 0.2% of an ionisation energy, or 1% of an affinity), and 9 differ by over 0.1 eV. In 8 of those Psi4's total energies are the higher, as they would be if it stopped in a higher state. The median difference is 0.3 meV. ", "doubts": ["ωB97X-D3(BJ)'s bonds from iodine to heavy atoms are often 1 to 2% shorter than PBE0-D3(BJ)'s, and probably too short and stiff. We estimate that this lowers every method's vertical affinity and detachment energy by about 0.05 eV for each iodine, and by up to 0.3 eV (10 to 17%) in SnI4.", "Some of these results are doubtful; see the notes after them."], "ionisation": {"vertical_ionisation_energy": {"eV": {"ωB97M-V": 8.18, "PBE0-D3(BJ)": 8.2, "r²SCAN-D4": 8.21, "B2GP-PLYP-D3(BJ)": 8.25}, "agreement": "They agree on its sign, and span 0.07 eV (1% of ωB97M-V's).", "of_which_eV": {"spin–orbit": -0.28}}, "adiabatic_ionisation_energy": {"eV": {"ωB97M-V": 7.94, "PBE0-D3(BJ)": 7.96, "r²SCAN-D4": 7.98, "B2GP-PLYP-D3(BJ)": 7.96}, "agreement": "They agree on its sign, and span 0.04 eV (1% of ωB97M-V's).", "of_which_eV": {"zero-point": -0.01, "spin–orbit": -0.11}}, "the_ion's_relaxation_from_the_neutral's_structure_in_ωB97M-V_eV": -0.41, "the_orbital_that_is_emptied_in_ωB97M-V": {"percent_on": {"I 5p": 88, "C 2p": 5, "Ru 4d": 4}, "rms_radius_Å": 1.7, "without_that_electron_it_is_a": "doublet"}}, "attachment": {"vertical_electron_affinity": {"eV": {"ωB97M-V": 0.1, "PBE0-D3(BJ)": 0.28, "r²SCAN-D4": 0.37, "B2GP-PLYP-D3(BJ)": 0.23}, "agreement": "They agree on its sign, and span 0.27 eV (270% of ωB97M-V's).", "of_which_eV": {"spin–orbit": 0.0}}, "adiabatic_electron_affinity": {"the_ion_is": "rearranged", "eV": {"ωB97M-V": 1.16, "PBE0-D3(BJ)": 1.34, "r²SCAN-D4": 1.47, "B2GP-PLYP-D3(BJ)": 1.28}, "agreement": "They agree on its sign, and span 0.31 eV (27% of ωB97M-V's).", "of_which_eV": {"zero-point": 0.11, "spin–orbit": 0.0}}, "anion's_vertical_detachment_energy": {"the_ion_is": "rearranged", "eV": {"ωB97M-V": 2.72, "PBE0-D3(BJ)": 2.72, "r²SCAN-D4": 2.7, "B2GP-PLYP-D3(BJ)": 2.76}, "agreement": "They agree on its sign, and span 0.06 eV (2% of ωB97M-V's).", "of_which_eV": {"spin–orbit": -0.02}}, "the_ion's_relaxation_from_the_neutral's_structure_in_ωB97M-V_eV": -0.96, "the_extra_electron's_orbital_in_the_relaxed_anion_in_ωB97M-V": {"percent_on": {"Ru 4d": 40, "C 2p": 24, "C 2s": 12, "I 5p": 8, "O 2p": 8, "beyond the free atoms' filled and partly filled shells": 7}, "rms_radius_Å": 2.1, "without_that_electron_it_is_a": "singlet"}, "notes": ["Ru(allyl)I(CO)3⁻ has 1 stretched or broken Ru–C bond (3.81 Å).", "A spectrum is unlikely to show the adiabatic value, since that form is so unlike the neutral, and a barrier may lie between them.", "In ωB97M-V a doublet form of Ru(allyl)I(CO)3⁻ with the neutral's bonds lies 0.07 eV higher at 0 K, and gives an affinity of 1.09 eV."]}, "breaking": {"a_threshold_is": "The least energy that an electron has to bring, for two parts at rest in their lowest forms. An ion can appear later than that, since no barrier or rate of breaking is calculated, and attachment happens only at the molecule's resonances, which aren't calculated either. A negative threshold means that the step gives out energy. To break a bond into neutrals or an ion pair, an electron usually has to excite the molecule first, which can take several eV more than the energy given. Only the breaks that are listed were calculated, and another, such as one within a ligand or the loss of H2 or HX, may need less.", "breaks": [{"parts": [{"species": "RuI(CO)3", "name": "tricarbonyliodoruthenium", "spins": {"RuI(CO)3": "doublet", "RuI(CO)3⁺": "singlet", "RuI(CO)3⁻": "singlet"}, "in_ωB97M-V_eV": {"adiabatic ionisation energy": 7.96, "adiabatic electron affinity": 2.64}}, {"species": "allyl", "name": "allyl radical", "spins": {"allyl": "doublet", "allyl⁺": "singlet", "allyl⁻": "singlet"}, "in_ωB97M-V_eV": {"adiabatic ionisation energy": 8.01, "adiabatic electron affinity": 0.49}}], "thresholds": [{"bond dissociation energy at 0 K": "Ru(allyl)I(CO)3 → RuI(CO)3 + allyl", "eV": {"ωB97M-V": 2.51, "PBE0-D3(BJ)": 2.45, "r²SCAN-D4": 2.4, "B2GP-PLYP-D3(BJ)": 2.87}, "agreement": "They agree on its sign, and span 0.47 eV (19% of ωB97M-V's).", "of_which_eV": {"zero-point": -0.2, "spin–orbit": -0.01}}, {"dissociative ionisation": "e⁻ + Ru(allyl)I(CO)3 → RuI(CO)3⁺ + allyl + 2 e⁻", "eV": {"ωB97M-V": 10.47, "PBE0-D3(BJ)": 10.31, "r²SCAN-D4": 10.15, "B2GP-PLYP-D3(BJ)": 10.66}, "agreement": "They agree on its sign, and span 0.51 eV (5% of ωB97M-V's).", "of_which_eV": {"zero-point": -0.17, "spin–orbit": -0.03}, "dissociation_energy_of_Ru(allyl)I(CO)3⁺_into_these_in_ωB97M-V_eV": 2.53}, {"dissociative ionisation": "e⁻ + Ru(allyl)I(CO)3 → RuI(CO)3 + allyl⁺ + 2 e⁻", "eV": {"ωB97M-V": 10.52, "PBE0-D3(BJ)": 10.64, "r²SCAN-D4": 10.7, "B2GP-PLYP-D3(BJ)": 10.85}, "agreement": "They agree on its sign, and span 0.33 eV (3% of ωB97M-V's).", "of_which_eV": {"zero-point": -0.13, "spin–orbit": -0.01}, "dissociation_energy_of_Ru(allyl)I(CO)3⁺_into_these_in_ωB97M-V_eV": 2.59}, {"dissociative attachment": "e⁻ + Ru(allyl)I(CO)3 → RuI(CO)3⁻ + allyl", "eV": {"ωB97M-V": -0.13, "PBE0-D3(BJ)": -0.39, "r²SCAN-D4": -0.62, "B2GP-PLYP-D3(BJ)": -0.41}, "agreement": "They agree on its sign, and span 0.49 eV (377% of ωB97M-V's).", "of_which_eV": {"zero-point": -0.21, "spin–orbit": 0.01}, "dissociation_energy_of_Ru(allyl)I(CO)3⁻_into_these_in_ωB97M-V_eV": 1.03}, {"dissociative attachment": "e⁻ + Ru(allyl)I(CO)3 → RuI(CO)3 + allyl⁻", "eV": {"ωB97M-V": 2.02, "PBE0-D3(BJ)": 2.05, "r²SCAN-D4": 2.06, "B2GP-PLYP-D3(BJ)": 2.41}, "agreement": "They agree on its sign, and span 0.39 eV (19% of ωB97M-V's).", "of_which_eV": {"zero-point": -0.27, "spin–orbit": -0.01}, "dissociation_energy_of_Ru(allyl)I(CO)3⁻_into_these_in_ωB97M-V_eV": 3.19}, {"ion pair": "e⁻ + Ru(allyl)I(CO)3 → RuI(CO)3⁻ + allyl⁺ + e⁻", "eV": {"ωB97M-V": 7.88, "PBE0-D3(BJ)": 7.8, "r²SCAN-D4": 7.68, "B2GP-PLYP-D3(BJ)": 7.56}, "agreement": "They agree on its sign, and span 0.32 eV (4% of ωB97M-V's).", "of_which_eV": {"zero-point": -0.14, "spin–orbit": 0.01}}]}, {"parts": [{"species": "Ru(allyl)(CO)3", "name": "(allyl)tricarbonylruthenium", "spins": {"Ru(allyl)(CO)3": "doublet", "Ru(allyl)(CO)3⁺": "singlet", "Ru(allyl)(CO)3⁻": "singlet"}, "in_ωB97M-V_eV": {"adiabatic ionisation energy": 6.64, "adiabatic electron affinity": 1.9}}, {"species": "I", "name": "iodine atom", "spins": {"I": "doublet", "I⁺": "triplet", "I⁻": "singlet"}, "in_ωB97M-V_eV": {"adiabatic ionisation energy": 10.32, "adiabatic electron affinity": 2.92}}], "thresholds": [{"bond dissociation energy at 0 K": "Ru(allyl)I(CO)3 → Ru(allyl)(CO)3 + I", "eV": {"ωB97M-V": 2.4, "PBE0-D3(BJ)": 2.44, "r²SCAN-D4": 2.35, "B2GP-PLYP-D3(BJ)": 2.54}, "agreement": "They agree on its sign, and span 0.19 eV (8% of ωB97M-V's).", "of_which_eV": {"zero-point": -0.08, "spin–orbit": -0.28}}, {"dissociative ionisation": "e⁻ + Ru(allyl)I(CO)3 → Ru(allyl)(CO)3⁺ + I + 2 e⁻", "eV": {"ωB97M-V": 9.04, "PBE0-D3(BJ)": 9.24, "r²SCAN-D4": 9.27, "B2GP-PLYP-D3(BJ)": 9.4}, "agreement": "They agree on its sign, and span 0.36 eV (4% of ωB97M-V's).", "of_which_eV": {"zero-point": -0.05, "spin–orbit": -0.29}, "dissociation_energy_of_Ru(allyl)I(CO)3⁺_into_these_in_ωB97M-V_eV": 1.1}, {"dissociative ionisation": "e⁻ + Ru(allyl)I(CO)3 → Ru(allyl)(CO)3 + I⁺ + 2 e⁻", "eV": {"ωB97M-V": 12.72, "PBE0-D3(BJ)": 12.8, "r²SCAN-D4": 12.73, "B2GP-PLYP-D3(BJ)": 12.81}, "agreement": "They agree on its sign, and span 0.09 eV (1% of ωB97M-V's).", "of_which_eV": {"zero-point": -0.08, "spin–orbit": -0.49}, "dissociation_energy_of_Ru(allyl)I(CO)3⁺_into_these_in_ωB97M-V_eV": 4.78}, {"dissociative attachment": "e⁻ + Ru(allyl)I(CO)3 → Ru(allyl)(CO)3⁻ + I", "eV": {"ωB97M-V": 0.49, "PBE0-D3(BJ)": 0.42, "r²SCAN-D4": 0.22, "B2GP-PLYP-D3(BJ)": 0.19}, "agreement": "They agree on its sign, and span 0.30 eV (61% of ωB97M-V's).", "of_which_eV": {"zero-point": -0.12, "spin–orbit": -0.28}, "dissociation_energy_of_Ru(allyl)I(CO)3⁻_into_these_in_ωB97M-V_eV": 1.66}, {"dissociative attachment": "e⁻ + Ru(allyl)I(CO)3 → Ru(allyl)(CO)3 + I⁻", "eV": {"ωB97M-V": -0.53, "PBE0-D3(BJ)": -0.53, "r²SCAN-D4": -0.65, "B2GP-PLYP-D3(BJ)": -0.37}, "agreement": "They agree on its sign, and span 0.28 eV (53% of ωB97M-V's).", "of_which_eV": {"zero-point": -0.08, "spin–orbit": 0.02}, "dissociation_energy_of_Ru(allyl)I(CO)3⁻_into_these_in_ωB97M-V_eV": 0.63}, {"ion pair": "e⁻ + Ru(allyl)I(CO)3 → Ru(allyl)(CO)3⁺ + I⁻ + e⁻", "eV": {"ωB97M-V": 6.11, "PBE0-D3(BJ)": 6.27, "r²SCAN-D4": 6.26, "B2GP-PLYP-D3(BJ)": 6.49}, "agreement": "They agree on its sign, and span 0.38 eV (6% of ωB97M-V's).", "of_which_eV": {"zero-point": -0.05, "spin–orbit": 0.02}}]}, {"parts": [{"species": "Ru(allyl)I(CO)2", "name": "(allyl)dicarbonyliodoruthenium", "spins": {"Ru(allyl)I(CO)2": "singlet", "Ru(allyl)I(CO)2⁺": "doublet", "Ru(allyl)I(CO)2⁻": "doublet"}, "in_ωB97M-V_eV": {"adiabatic ionisation energy": 7.85, "adiabatic electron affinity": 2.07}}, {"species": "CO", "name": "carbon monoxide", "spins": {"CO": "singlet", "CO⁺": "doublet"}, "in_ωB97M-V_eV": {"adiabatic ionisation energy": 14.21}, "notes": ["No form of CO⁻ was found that holds its electron and lies less than 1 eV above CO, in ωB97X-D3(BJ) and without zero-point energy."]}], "thresholds": [{"bond dissociation energy at 0 K": "Ru(allyl)I(CO)3 → Ru(allyl)I(CO)2 + CO", "eV": {"ωB97M-V": 1.35, "PBE0-D3(BJ)": 1.51, "r²SCAN-D4": 1.5, "B2GP-PLYP-D3(BJ)": 1.56}, "agreement": "They agree on its sign, and span 0.21 eV (16% of ωB97M-V's).", "of_which_eV": {"zero-point": -0.13, "spin–orbit": -0.01}}, {"dissociative ionisation": "e⁻ + Ru(allyl)I(CO)3 → Ru(allyl)I(CO)2⁺ + CO + 2 e⁻", "eV": {"ωB97M-V": 9.2, "PBE0-D3(BJ)": 9.32, "r²SCAN-D4": 9.31, "B2GP-PLYP-D3(BJ)": 9.38}, "agreement": "They agree on its sign, and span 0.18 eV (2% of ωB97M-V's).", "of_which_eV": {"zero-point": -0.12, "spin–orbit": -0.09}, "dissociation_energy_of_Ru(allyl)I(CO)3⁺_into_these_in_ωB97M-V_eV": 1.26}, {"dissociative ionisation": "e⁻ + Ru(allyl)I(CO)3 → Ru(allyl)I(CO)2 + CO⁺ + 2 e⁻", "eV": {"ωB97M-V": 15.56, "PBE0-D3(BJ)": 15.48, "r²SCAN-D4": 15.33, "B2GP-PLYP-D3(BJ)": 15.59}, "agreement": "They agree on its sign, and span 0.26 eV (2% of ωB97M-V's).", "of_which_eV": {"zero-point": -0.12, "spin–orbit": -0.01}, "dissociation_energy_of_Ru(allyl)I(CO)3⁺_into_these_in_ωB97M-V_eV": 7.63}, {"dissociative attachment": "e⁻ + Ru(allyl)I(CO)3 → Ru(allyl)I(CO)2⁻ + CO", "eV": {"ωB97M-V": -0.72, "PBE0-D3(BJ)": -0.56, "r²SCAN-D4": -0.61, "B2GP-PLYP-D3(BJ)": -0.49}, "agreement": "They agree on its sign, and span 0.23 eV (32% of ωB97M-V's).", "of_which_eV": {"zero-point": -0.17, "spin–orbit": 0.01}, "dissociation_energy_of_Ru(allyl)I(CO)3⁻_into_these_in_ωB97M-V_eV": 0.44}, {"ion pair": "e⁻ + Ru(allyl)I(CO)3 → Ru(allyl)I(CO)2⁻ + CO⁺ + e⁻", "eV": {"ωB97M-V": 13.49, "PBE0-D3(BJ)": 13.42, "r²SCAN-D4": 13.22, "B2GP-PLYP-D3(BJ)": 13.54}, "agreement": "They agree on its sign, and span 0.32 eV (2% of ωB97M-V's).", "of_which_eV": {"zero-point": -0.17, "spin–orbit": 0.01}}]}], "notes": ["In ωB97M-V the lowest dissociative ionisation here is e⁻ + Ru(allyl)I(CO)3 → Ru(allyl)(CO)3⁺ + I + 2 e⁻, at 9.04 eV. Another is lower in B2GP-PLYP-D3(BJ).", "In ωB97M-V the lowest dissociative attachment here is e⁻ + Ru(allyl)I(CO)3 → Ru(allyl)I(CO)2⁻ + CO, at -0.72 eV. Another is lower in r²SCAN-D4."]}, "structures": [{"species": "Ru(allyl)I(CO)3", "spin": "singlet", "spins_relaxed": ["singlet", "triplet", "quintet"], "starts_relaxed": {"by the learned potential": 38, "by DFT": 7}, "in_ωB97X-D3(BJ)": {"parts": [{"part": "Ru", "count": 1, "Hirshfeld_charge_e": 0.3}, {"part": "allyl", "count": 1, "distances_Å": {"Ru–C": [2.212, 2.233, 2.233]}, "Hirshfeld_charge_e": -0.04}, {"part": "I", "count": 1, "distances_Å": {"Ru–I": 2.724}, "Hirshfeld_charge_e": -0.28}, {"part": "CO", "count": 2, "distances_Å": {"Ru–C": 1.936}, "Hirshfeld_charge_e": 0.01}, {"part": "CO", "count": 1, "distances_Å": {"Ru–C": 1.888}, "Hirshfeld_charge_e": -0.01}], "angles_degrees": {"C–Ru–C": [93, 100], "C–Ru–I": [83, 174], "C–Ru–allyl": [94, 130], "I–Ru–allyl": [93]}, "zero_point_energy_eV": 2.709, "atoms_Å": "Ru 0.000 0.000 0.000; C 0.689 0.721 -1.998; C -0.714 0.542 -2.022; C -1.575 1.156 -1.082; H 1.118 1.695 -1.757; H 1.293 0.079 -2.646; H -1.111 -0.301 -2.602; H -2.619 0.832 -1.064; H -1.385 2.176 -0.744; I 0.861 2.381 1.005; C -0.955 -0.080 1.682; O -1.536 -0.102 2.658; C 1.743 -0.598 0.593; O 2.778 -0.934 0.918; C -0.539 -1.736 -0.513; O -0.854 -2.797 -0.791"}}, {"species": "Ru(allyl)I(CO)3⁺", "spin": "doublet", "⟨S²⟩_in_ωB97M-V": 0.76, "starts_relaxed": {"by the learned potential": 33, "by DFT": 3}, "in_ωB97X-D3(BJ)": {"parts": [{"part": "Ru", "count": 1, "Hirshfeld_charge_e": 0.31, "Hirshfeld_spin": 0.31}, {"part": "allyl", "count": 1, "distances_Å": {"Ru–C": [2.213, 2.234, 2.273]}, "Hirshfeld_charge_e": 0.21, "Hirshfeld_spin": 0.08}, {"part": "I", "count": 1, "distances_Å": {"Ru–I": 2.562}, "Hirshfeld_charge_e": 0.13, "Hirshfeld_spin": 0.59}, {"part": "CO", "count": 1, "distances_Å": {"Ru–C": 1.965}, "Hirshfeld_charge_e": 0.11, "Hirshfeld_spin": 0.03}, {"part": "CO", "count": 1, "distances_Å": {"Ru–C": 1.97}, "Hirshfeld_charge_e": 0.12, "Hirshfeld_spin": -0.01}, {"part": "CO", "count": 1, "distances_Å": {"Ru–C": 1.983}, "Hirshfeld_charge_e": 0.13, "Hirshfeld_spin": 0.0}], "angles_degrees": {"C–Ru–C": [90, 91, 173], "C–Ru–I": [86, 87, 105], "C–Ru–allyl": [92, 93, 123], "I–Ru–allyl": [132]}, "zero_point_energy_eV": 2.703, "atoms_Å": "Ru 0.000 0.000 0.000; C -1.031 1.661 -1.081; C 0.256 1.469 -1.636; C 1.414 1.571 -0.835; H -1.901 1.417 -1.696; H -1.196 2.448 -0.340; H 0.338 1.010 -2.627; H 2.371 1.243 -1.248; H 1.480 2.333 -0.054; I 1.691 -1.425 1.293; C -1.747 -0.783 0.439; O -2.771 -1.197 0.672; C 0.218 -1.286 -1.476; O 0.360 -2.052 -2.292; C -0.068 1.155 1.611; O -0.087 1.789 2.542"}}, {"species": "Ru(allyl)I(CO)3⁻", "spin": "doublet", "⟨S²⟩_in_ωB97M-V": 0.76, "starts_relaxed": {"by the learned potential": 29, "by DFT": 4}, "in_ωB97X-D3(BJ)": {"parts": [{"part": "Ru", "count": 1, "Hirshfeld_charge_e": 0.23, "Hirshfeld_spin": 0.56}, {"part": "allyl", "count": 1, "distances_Å": {"Ru–C": [2.171, 2.96, 3.814]}, "Hirshfeld_charge_e": -0.39, "Hirshfeld_spin": 0.06}, {"part": "I", "count": 1, "distances_Å": {"Ru–I": 2.724}, "Hirshfeld_charge_e": -0.4, "Hirshfeld_spin": 0.07}, {"part": "CO", "count": 1, "distances_Å": {"Ru–C": 1.931}, "Hirshfeld_charge_e": -0.14, "Hirshfeld_spin": 0.07}, {"part": "CO", "count": 1, "distances_Å": {"Ru–C": 1.889}, "Hirshfeld_charge_e": -0.14, "Hirshfeld_spin": 0.1}, {"part": "CO", "count": 1, "distances_Å": {"Ru–C": 1.871}, "Hirshfeld_charge_e": -0.17, "Hirshfeld_spin": 0.14}], "angles_degrees": {"C–Ru–C": [96, 98], "C–Ru–I": [86, 102, 159], "C–Ru–allyl": [85, 116, 145], "I–Ru–allyl": [81]}, "zero_point_energy_eV": 2.603, "atoms_Å": "Ru 0.000 0.000 0.000; C 0.248 0.786 -2.008; C -1.116 0.943 -2.574; C -1.853 2.067 -2.616; H 0.767 1.753 -1.929; H 0.849 0.107 -2.635; H -1.578 0.022 -2.964; H -2.875 2.062 -3.011; H -1.470 3.010 -2.211; I -0.085 2.571 0.896; C -0.472 -0.504 1.804; O -0.742 -0.811 2.877; C 1.845 -0.392 0.097; O 2.942 -0.744 0.111; C -0.577 -1.592 -0.797; O -0.834 -2.606 -1.291"}}], "notes_on_the_results": {"doubts": ["The spin–orbit shift, which is only rough for a transition metal's ions, is 0.49 eV for e⁻ + Ru(allyl)I(CO)3 → Ru(allyl)(CO)3 + I⁺ + 2 e⁻."]}, "run_times": ["search over shapes, conformers and spins, with the learned potential OrbMol-v2, 4 runs (8 to 16 atoms): 22 to 105 s each on 4 vCPUs (AMD EPYC, Intel Xeon).", "ωB97X-D3(BJ) relaxations of a neutral species, with its vibrations, and its single points in four functionals and with spin–orbit coupling, and its ions at that structure, its Hartree–Fock orbitals and its dipole in small fields, in PySCF (16 atoms): 1,920 s on 16 vCPUs (AMD EPYC).", "search over the ions' shapes, conformers and spins, with the learned potential OrbMol-v2, 5 runs (8 to 16 atoms): 38 to 147 s each on 4 vCPUs (AMD EPYC, Intel Xeon).", "ωB97X-D3(BJ) relaxations of a cation, with its vibrations, and its single points in four functionals and with spin–orbit coupling, in PySCF (16 atoms): 2,012 s on 16 vCPUs (AMD EPYC).", "ωB97X-D3(BJ) relaxations of an anion, with its vibrations, and its single points in four functionals and with spin–orbit coupling, in PySCF (16 atoms): 2,888 s on 16 vCPUs (AMD EPYC).", "ωB97X-D3(BJ) relaxations of an anion, with its vibrations, and its single points in four functionals and with spin–orbit coupling, in PySCF, 4 runs (8 to 16 atoms): 1,424 to 2,850 s each on 8 vCPUs (AMD EPYC, Intel Xeon).", "ωB97X-D3(BJ) relaxations of a neutral species, with its vibrations, and its single points in four functionals and with spin–orbit coupling, and its ions at that structure, its Hartree–Fock orbitals and its dipole in small fields, in PySCF, 3 runs (8 to 15 atoms): 2,478 to 3,485 s each on 8 vCPUs (AMD EPYC, Intel Xeon).", "ωB97X-D3(BJ) relaxations of a cation, with its vibrations, and its single points in four functionals and with spin–orbit coupling, in PySCF, 3 runs (8 to 15 atoms): 1,896 to 2,851 s each on 8 vCPUs (AMD EPYC).", "ωB97X-D3(BJ) relaxations of a neutral species, with its vibrations, and its single points in four functionals and with spin–orbit coupling, and its ions at that structure, its Hartree–Fock orbitals and its dipole in small fields, in PySCF, 3 runs (1 to 8 atoms): 21 to 275 s each on 4 vCPUs (AMD EPYC).", "ωB97X-D3(BJ) relaxations of a cation, with its vibrations, and its single points in four functionals and with spin–orbit coupling, in PySCF, 3 runs (1 to 8 atoms): 26 to 130 s each on 4 vCPUs (AMD EPYC).", "ωB97X-D3(BJ) relaxations of an anion, with its vibrations, and its single points in four functionals and with spin–orbit coupling, in PySCF, 2 runs (1 to 8 atoms): 39 to 205 s each on 4 vCPUs (AMD EPYC).", "ωB97X-D3(BJ) relaxations of an anion, in PySCF (2 atoms): 14 s on 4 vCPUs (AMD EPYC)."]}